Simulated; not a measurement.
{"formula": "Ba3V4O13", "space_group": "C2/c", "property": "the electronic and static permittivities, Born charges and optical vibrations at Γ", "method": {"name": "the dielectric response, starting from the crystal as relaxed in B3LYP", "program": "our DFT code", "run_in": "B3LYP", "as_run": ["Our DFT code calculated the response to a field and the vibrations at Γ by perturbation theory in B3LYP, for the relaxed crystal. The force constants come from a coarser k-mesh than usual, and are corrected by the change that r²SCAN shows between the two."], "by_quantity": ["birefringence: B3LYP, of the electrons alone, at long wavelengths; in size", "refractive index: B3LYP, of the electrons alone, at long wavelengths"], "in_general": "Perturbation theory gives the electronic permittivity and, except in most magnets, the Born charges. Where it can't take the ground state's functional, another stands in. Harmonic vibrations give the ions' part. Against measurements, r²SCAN's electronic permittivity was typically 5% off (HSE06's 2%), at worst 31% high or 66% low, and the top frequency 3%. Across 120 crystals, r²SCAN's static permittivity was typically 4% off below 20, and 21% above. Our DFT code gives the electrons' response and force constants. A repeat uses VASP. Our own scripts take slopes where runs give only forces or Berry phases, impose symmetry and sum rules, find the modes, and apply Gonze and Lee's formulas."}, "notes": ["Our DFT code calculated the response to a field and the vibrations at Γ by perturbation theory in B3LYP, for the relaxed crystal. The force constants come from a coarser k-mesh than usual, and are corrected by the change that r²SCAN shows between the two."], "structure": {"cell": {"a": 15.943, "b": 9.106, "c": 10.415, "beta": 109.97}, "sites": [["Ba", "4e", 0, 0.102, 0.25], ["Ba", "8f", 0.2006, 0.1819, 0.6868], ["V", "8f", 0.0877, 0.1943, -0.0089], ["V", "8f", 0.1094, 0.475, 0.3575], ["O", "4e", 0, 0.4163, 0.25], ["O", "8f", 0.0205, 0.1597, 0.5406], ["O", "8f", 0.1039, 0.39, -0.0264], ["O", "8f", 0.1239, 0.0992, 0.8813], ["O", "8f", 0.1434, 0.1456, 0.1539], ["O", "8f", 0.1623, 0.3264, 0.4352], ["O", "8f", 0.1656, 0.4617, 0.7633]], "relaxed_in": "B3LYP", "starting_structure": "a measured one from the Crystallography Open Database"}, "values": {"electronic_permittivity": 3.09, "static_permittivity": 10.3, "refractive_index": 1.757, "birefringence": 0.042, "lowest_optical_vibration_at_Γ_in_cm⁻¹": 41, "highest_vibration_at_Γ_without_the_longitudinal_shift_in_cm⁻¹": 975, "highest_vibration_at_Γ_with_the_longitudinal_shift_in_cm⁻¹": 992}, "notes_on_the_results": {"notes": ["Electronic permittivity ε∞, with the ions held: 3.15 along b, and from 3.00 to 3.11 in the plane of a and c, with a mean of 3.09. Well below the gap and above the vibrations, the mean gives a refractive index of 1.757, and the birefringence is 0.042.", "Born charges in e, as means over directions, with their range over an element's sites: Ba +2.69 to +2.97, V +3.48 to +3.81, O −2.11 to −1.53.", "Static permittivity, with the ions free and the cell held: 11.3 along b, and from 9.11 to 10.4 in the plane of a and c, with a mean of 10.3. Of the 7.18 that the ions add to the mean, 1.04 comes from the vibration at 130 cm⁻¹ (kinetic energy 47% Ba, 35% O and 18% V), 0.99 from that at 68 cm⁻¹ (54% Ba, 31% O and 14% V) and 0.95 from that at 107 cm⁻¹ (58% O, 23% V and 19% Ba). The lowest vibration that adds 0.1 or more is at 48 cm⁻¹ (45% Ba, 33% O and 23% V), and adds 0.69. The polar vibrations' mean frequency, weighted by what each adds and taken over inverse squares, is 87 cm⁻¹.", "Optical vibrations at Γ, without the longitudinal shift, run from 41 to 975 cm⁻¹, and number 117. The lowest one's kinetic energy is 42% Ba, 38% O and 20% V, and the highest one's 83% O and 17% V. With the field that a long polar wave brings, the highest frequency in any direction is 992 cm⁻¹, and that vibration's kinetic energy is 76% O and 24% V."]}, "run_times": {"this_calculation": ["Our DFT code, B3LYP DFPT Γ-point phonons with their ground state (40 atoms, 9 k-points): 1.8 h on 32 vCPUs (AMD EPYC).", "Our DFT code, r²SCAN DFPT Γ-point phonons with their ground state, 2 runs (40 atoms): 1.7 min (9 k-points) and 5.8 min (18 k-points) on 16 vCPUs.", "Our DFT code, B3LYP single point (40 atoms, 6 k-points): 46 s on 16 vCPUs (AMD EPYC).", "Our DFT code, B3LYP DFPT permittivity and Born charges with their ground state (40 atoms, 6 k-points): 9.5 min on 32 vCPUs (Intel Xeon).", "Together these used 66 vCPU-hours."]}}